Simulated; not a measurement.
{"formula": "Ta3N5", "space_group": "Cmcm", "property": "a dopant's or impurity's charge states, levels and formation energy", "of": {"defect": "Sb on Ta's site", "site": ["Ta", "8f", 0, 0.1334, 0.56]}, "series": ["Guests on Ta's site in Ta3N5 (Cmcm)", "Sb on Ta's site in different crystals"], "results": {"r²SCAN": {"method": {"name": "r²SCAN supercell at one k-point, searched from several starting structures in PBEsol, corrected for its size, and set against HSE06's band edges, with the energies of the states that are stable or nearly so from a larger supercell of 160 atoms", "program": "VASP 6.6.1 for the supercells and the alignment of the band edges, and our DFT code for the host's permittivities, gap in HSE06 and competing phases, with our own scripts for the search, the relaxations and the size correction", "known_error": "As it's run here, against 16 measured levels of s and p elements on a site (12 in Si or Ge), this method was 0.09 eV off on average, or 7% of the gap (34% at worst), where guessing mid-gap is 31% off. That passed our mark. It gave no value for 2 more. The tests of the method as it's run here weren't blind: the calculation, and our rules for which values count, were refined after results on those cases had been seen, though nothing was fitted to them. Formation energies were checked only for 8 interstitial 3d metals in Si, and were 0.43 eV (16%) from measured ones on average, and mostly too low.", "formation_energies": "They are VASP's, all raised by 0.11 eV, which is our DFT code's difference from it on single points at a charge of 0, each with its own elements. That is because VASP's PAW files here are lighter."}, "values": {"host_band_gap_in_HSE06_eV": 2.27, "stable_charges": [0], "transition_levels": [], "formation_energy_with_fermi_level_at_valence_band_top_eV": {"+2": 4.19, "0": 3.62, "-1": 6.24, "-2": 8.53}, "formation_energy_with_fermi_level_in_mid_gap_eV": 3.62, "growth_for_these_energies": {"chemical_potentials_from_elements_at_0_K_eV": {"Sb": 0.0, "Ta": -1.74}, "in_equilibrium_with": ["elemental Sb", "solid Ta₃N₄ (structure from our own calculations)"]}}, "bader_charges": {"method": "Bader's partition of r²SCAN's density in our DFT code, on VASP's structures and spins, in units of e. They are usually much smaller than formal charges.", "by_the_cell's_charge": {"0": {"guest": 2.67, "atom_that_it_replaces": 2.69, "nearest_neighbours": [{"element": "N", "count": 6, "mean_charge": -1.63, "in_the_perfect_crystal": -1.63}]}}}, "second_code": {"method": "Our DFT code repeated the stable states in r²SCAN as single points on VASP's structures and spins, with its own PAW files and its own energies of the elements. It then searched each for a lower electronic state, with the spin free and the atoms held. The structures, the band edges, any change in a larger supercell and any hydrogen-like estimate are taken from the first calculation, so those aren't checked.", "formation_energy_from_the_elements_in_mid_gap": {"VASP_eV": 5.25, "dft_eV": 5.36, "difference_as_percent": 2.1}, "search_by_charge": {"0": "It found no state more than 0.05 eV lower."}}}, "HSE06": {"method": {"name": "HSE06 supercell at one k-point, with the atoms relaxed from where r²SCAN left them after a search in PBEsol, and corrected for its size, with r²SCAN's changes of energy in a larger supercell of 160 atoms", "program": "Our DFT code, after the semilocal runs in VASP 6.6.1, with our own scripts for the search, the relaxations and the size correction", "known_error": "As it's run here, against 18 measured levels of s and p elements on a site (13 in Si or Ge), this method was 0.08 eV off on average, or 9% of the gap (36% at worst), and mostly too high, where guessing mid-gap is 32% off. That passed our mark. The tests of the method as it's run here weren't blind: the calculation, and our rules for which values count, were refined after results on those cases had been seen, though nothing was fitted to them."}, "values": {"host_band_gap_eV": 2.27, "stable_charges": [0], "transition_levels": []}}, "DD-RSH-CAM": {"method": {"name": "DD-RSH-CAM supercell at one k-point, with the atoms relaxed from where r²SCAN left them after a search in PBEsol, and corrected for its size, with r²SCAN's changes of energy in a larger supercell of 160 atoms", "program": "Our DFT code, after the semilocal runs in VASP 6.6.1, with our own scripts for the search, the relaxations and the size correction", "known_error": "As it's run here, against 16 measured levels of s and p elements on a site (13 in Si or Ge), this method was 0.10 eV off on average, or 10% of the gap (42% at worst), and mostly too high, where guessing mid-gap is 31% off. That passed our mark. It gave no value for 2 more. The tests of the method as it's run here weren't blind: the calculation, and our rules for which values count, were refined after results on those cases had been seen, though nothing was fitted to them."}, "values": {"host_band_gap_eV": 2.31, "stable_charges": [0], "transition_levels": []}}}, "agreement": "The functionals r²SCAN, HSE06 and DD-RSH-CAM agree that this defect stays neutral, with no donor or acceptor level. These results aren't independent: the hybrids start from r²SCAN's structures and spins, or from each other's, and try no other charge, and r²SCAN takes HSE06's band edges.", "formation_energy_from_the_elements_in_mid_gap": {"about": "The guest comes from its element at 0 K, and any atom that it replaces returns to its own, so no compound limits their chemical potentials. The Fermi level is in the middle of HSE06's gap, and each method has its own lowest charge there. The elements have r²SCAN's structures and magnetic orders in each method, but for weak moments and moves worth under 0.05 eV, and any change that r²SCAN found in a larger supercell is added in each. Unless it's noted otherwise, the r²SCAN and rev-vdW-DF2 values are VASP's, shifted by our DFT code's difference from it on single points in r²SCAN. The HSE06 value comes from the same code and supercells as its levels, with no dispersion forces. The rev-vdW-DF2 value comes from single points in VASP on r²SCAN's structures and spins, at each charge within 0.5 eV of the lowest in r²SCAN. HSE06's and rev-vdW-DF2's formation energies haven't been checked against measurements. HSE06's value rests on elemental Ta, and a hybrid is poorly suited to a metal with partly filled d bands.", "r²SCAN": {"program": "VASP, shifted towards our DFT code", "charge": 0, "energy_eV": 5.36}, "HSE06": {"program": "our DFT code", "charge": 0, "energy_eV": 5.39, "by_charge_with_fermi_level_at_valence_band_top_eV": {"0": 5.39}}, "rev-vdW-DF2": {"program": "VASP, shifted towards our DFT code", "charge": 0, "energy_eV": 5.24}, "agreement": {"on_the_sign": "they agree", "spread_eV": 0.15, "spread_as_percent_of_the_mean_size": 3}}, "explaining_quantities": {"about": "These are for the first supercell, and the charges that came out stable, except those whose energy is only an estimate. Each functional relaxes from the last one's structure, and stops once it's predicted to gain under 8 meV more (16 in r²SCAN, after its first step), so distances may be a few hundredths of an Å off its own minimum, or still the last one's. One k-point can split bonds that should be equal, by as much as 6% for a soft centre in a narrow gap, and so a splitting of that size doesn't show a real distortion. A guest's move off its site may be false too. Orbitals are Kohn–Sham ones at the supercell's one k-point, which misses the band edges, and count from that functional's own valence-band top with no correction for the cell's charge, so they aren't transition levels. The nearest atoms needn't all be bonded.", "host_band_edges_on_r²SCAN's_structure_with_the_mean_potentials_aligned": {"r²SCAN": {"valence_band_top_eV": 0.0, "conduction_band_bottom_eV": 1.58}, "HSE06": {"valence_band_top_eV": -0.42, "conduction_band_bottom_eV": 1.85}}, "host_static_permittivity_in_r²SCAN_principal_values": [33.6, 38.1, 57.0], "r²SCAN": {"moments_and_shares": "within VASP's atomic spheres", "nearest_atoms_of_the_replaced_atom_Å": {"N": [1.95, 2.03, 2.04, 2.04, 2.23, 2.26]}, "by_charge": {"0": {"nearest_atoms_Å": {"N": [2.0, 2.04, 2.05, 2.08, 2.17, 2.25]}, "guest_off_its_site_Å": 0.05, "largest_move_of_a_host_atom_Å": 0.06, "the_cell's_moment_μB": 0, "highest_filled_orbital": {"eV": -0.22, "percent_on_the_guest": 1}, "lowest_empty_orbital": {"eV": 1.97, "percent_on_the_guest": 9}}}}, "HSE06": {"moments_and_shares": "Hirshfeld's and Voronoi's, in our DFT code", "nearest_atoms_of_the_replaced_atom_Å": {"N": [1.95, 2.03, 2.04, 2.04, 2.23, 2.25]}, "by_charge": {"0": {"nearest_atoms_Å": {"N": [2.0, 2.05, 2.05, 2.07, 2.17, 2.25]}, "guest_off_its_site_Å": 0.05, "largest_move_of_a_host_atom_Å": 0.07, "the_cell's_moment_μB": 0, "highest_filled_orbital": {"eV": -0.23, "percent_on_the_guest": 1}, "lowest_empty_orbital": {"eV": 2.7, "percent_on_the_guest": 7}}}}, "DD-RSH-CAM": {"moments_and_shares": "Hirshfeld's and Voronoi's, in our DFT code", "nearest_atoms_of_the_replaced_atom_Å": {"N": [1.95, 2.03, 2.04, 2.04, 2.23, 2.25]}, "by_charge": {"0": {"nearest_atoms_Å": {"N": [2.0, 2.05, 2.05, 2.07, 2.17, 2.24]}, "guest_off_its_site_Å": 0.05, "largest_move_of_a_host_atom_Å": 0.07, "the_cell's_moment_μB": 0, "highest_filled_orbital": {"eV": -0.24, "percent_on_the_guest": 1}, "lowest_empty_orbital": {"eV": 2.74, "percent_on_the_guest": 7}}}}}, "structure": {"host": {"relaxed_in": "r²SCAN", "relaxed_by": "our DFT code", "cell": {"a": 3.872, "b": 10.262, "c": 10.298}, "sites": [["Ta", "4c", 0, 0.1966, 0.25], ["Ta", "8f", 0, 0.1334, 0.56], ["N", "4c", 0, 0.763, 0.25], ["N", "8f", 0, 0.047, 0.1187], ["N", "8f", 0, 0.3079, 0.0741]], "starting_structure": "a measured one from the Crystallography Open Database"}, "defect_in_r²SCAN": {"supercell_vectors_Å": [[0.0, -10.262, 0.0], [0.0, 0.0, 10.298], [-9.681, -5.131, 0.0]], "the_16_nearest_atoms_from_the_guest_by_charge_Å": {"0": [["N", 0.0, -1.92, 0.56], ["N", -1.95, 0.59, 0.11], ["N", 1.96, 0.59, 0.11], ["N", 0.0, -0.89, -1.88], ["N", 0.0, 1.06, 1.89], ["N", 0.0, 1.78, -1.38], ["Ta", 0.01, -2.78, -1.33], ["Ta", -1.96, 1.76, 1.94], ["Ta", 1.98, 1.76, 1.93], ["Ta", -0.01, 0.62, -3.24], ["Ta", 1.94, 2.39, -1.28], ["Ta", -1.93, 2.39, -1.28], ["N", 0.01, -1.85, 3.26], ["Ta", 0.0, 0.01, 3.86], ["Ta", 0.01, -3.37, 1.9], ["Ta", -3.87, -0.02, -0.06]]}}}, "notes": {"on all the methods": ["Charges from +2 to −2 were calculated, in a supercell of 80 atoms whose images lie 10.3 Å apart. There, at one mean-value k-point, away from Γ, VASP relaxed 70 defect structures with PBEsol, and then, with r²SCAN, the best at each charge that the defect held. A relaxation stops, often at its first step in the second functional, once it is predicted to gain under 4 meV more in the first or 8 meV in the second (16 after its first step), and that gain is counted. One that runs out of steps may have up to 50 meV left. The size correction (after Kumagai and Oba) uses a static permittivity of 34 to 57 by axis. Of the structures in PBEsol, 12 began from random distortions on the reported site, at charges of 0, −1 and −2. Where PBEsol left other forms near the best there, the lowest few were relaxed in r²SCAN too. Last, two in PBEsol began from the best structure of a nearby charge. That stage found no clearly lower state that is counted. Each of two sites of Ta had its own search through the charges. The numbers here are for the site Ta2, on which the defect costs least in r²SCAN, to within 0.1 eV, in mid-gap.", "The levels on the other site are only for information, and are from r²SCAN's energies in the first supercell, counted from HSE06's valence-band top. On Ta1 it costs 0.01 eV less in mid-gap, and has (0/−2) at 2.14 eV.", "An electron that might trap itself beside it wasn't sought.", "Only the nearest neighbours are listed, so longer bonds may be left out.", "An element's sites are numbered in the order in which the structure lists them.", "Every value leaves out spin–orbit coupling, which in r²SCAN hardly changes the host's gap.", "The host was relaxed with its symmetry kept. On a coarser k-mesh that both codes took, VASP's gap with the supercell's PAW files differs from our DFT code's in HSE06 by −0.074 eV (−3.2%), and in DD-RSH-CAM by −0.147 eV (−6.4%). The conduction-band bottom is set by our DFT code's gap, so depths below it from VASP's cells would change by as much against VASP's own.", "DD-RSH-CAM's share of exact exchange comes from the electronic permittivity in r²SCAN, and wasn't made self-consistent. Fitted to the screening in the random-phase approximation on r²SCAN's bands, its inverse range is 1.43 Å⁻¹.", "The search can still miss a lower structure. In 91 settled defects of a random sample, twelve further random starting structures at each charge that they held lowered the least energy at some Fermi level by over 0.1 eV in 11, in r²SCAN's first supercell. The median of those falls was 0.4 eV (17% of the gap), and the largest 1.9 eV. Counting unstable charges too, 27 of 424 states fell by over 0.1 eV. This record's values include no such further random structures.", "To scale any error here, 0.1 eV is 4.4% of this crystal's gap in HSE06. The tests and other runs of ours that the methods' notes cite mostly used earlier builds of the programs."], "on r²SCAN": ["Aligned by the mean electrostatic potential, HSE06's valence-band top lies 0.42 eV below r²SCAN's, and its conduction-band bottom 0.26 eV above r²SCAN's, whose gap is 1.58 eV with the supercell's settings. Unless it is said below, a deep level stays put while those edges move, so its depth changes by that edge's shift.", "With r²SCAN, VASP also relaxed the states that are stable or nearly so in a larger supercell, of 160 atoms whose images lie 12.9 Å apart, and corrected them likewise. That changed their energies by −0.01 eV at 0 and +0.04 eV at −2. The results include those changes, while the structures are the first cell's. Any other charge takes the change of the nearest one that was repeated. Counting from the valence-band top, the first cell alone gave no level in the gap.", "Where one more hole or electron leaves the structure and the other spins much as they were, the number of such carriers that are taken to move with their band edge grows by at most one, and beyond the stable charges it doesn't fall. ", "The defect is neutral at every Fermi level, with no level in the gap. No positive state was found to be stable in the gap (though the crossing (+2/0) lies only 0.29 eV inside the valence band). No negative state was found to be stable in the gap (though the crossing (0/−1) lies only 0.35 eV inside the conduction band).", "At a charge of 0, it has 6 N at 2.00 to 2.25 Å, where Ta had 6 N at 1.95 to 2.26 Å.", "At a charge of +2 it or the atoms near it can rearrange, but the best such structure that was found misses being stable by 0.57 eV where it comes nearest: it has 6 N at 1.93 to 2.41 Å, where Ta had 6 N at 1.95 to 2.26 Å, and lies 0.4 Å off the site, and one N atom has moved 0.9 Å off its site, and two N have formed a bond of 1.60 Å.", "By these energies the crystal can't form from N₂ at 1000 K and 1 bar (−1.03 eV for N), so the growth that needs the least of that gas is taken, whether or not it is the best.", "At a charge of −1 and −2, where it isn't stable, the last carriers may be the band's own, which only so small a cell holds near the defect.", "The chemical potentials rest on energies at 0 K in r²SCAN, by our DFT code, of the elements, the host and any competing phases, each relaxed within its symmetry and searched for lower magnetic states in small cells. Those phases were picked from lists of known and predicted crystals by earlier calculations and learned potentials' estimates, so one may have been missed. Unmeasured cells that seem to be only the host with a little of the guest weren't counted.", "The potentials depend on a compound of which our lists have no measured structure. If it isn't really so stable, the defect would usually cost less."], "on HSE06": ["Our DFT code then relaxed the perfect cell and five of the defect's structures in HSE06, on the same lattice. The perfect cell's atoms moved by up to 0.01 Å, which gained 0.03 eV, and the defect's structures were given the same moves beforehand. The valence-band top and the gap of 2.27 eV are HSE06's by our DFT code for the crystal's own cell, whose atoms were relaxed likewise, but on a k-mesh and with its symmetry kept. That hardly changed the gap.", "At each structure's end our DFT code searched for a lower electronic state, with the net spin free. The atoms were held in that search, so it can miss a state that is lower only once they have moved. For the states that count it found none more than 0.03 eV lower.", "With r²SCAN, VASP also relaxed the states that are stable or nearly so in a larger supercell, of 160 atoms whose images lie 12.9 Å apart, and corrected them likewise. That changed their energies by −0.01 eV at 0 and +0.04 eV at −2. HSE06 wasn't run in that cell, and its energies at those charges are given the same changes. Any other charge takes the change of the nearest one that was repeated.", "The defect is neutral at every Fermi level, with no level found in the gap. No positive state was found to be stable in the gap (though the crossing (+2/0) lies only 0.08 eV inside the valence band). No negative state was found to be stable in the gap (though the crossing (0/−1) lies only 0.22 eV inside the conduction band).", "Counting from the valence-band top, the study from r²SCAN's energies, in the same gap, has no level in the gap.", "At a charge of 0, it has 6 N at 2.00 to 2.25 Å, where Ta had 6 N at 1.95 to 2.25 Å.", "At a charge of +2 it can rearrange, but the best such structure that was found misses being stable by 0.16 eV where it comes nearest: it has 6 N at 1.94 to 2.42 Å, where Ta had 6 N at 1.95 to 2.25 Å, and lies 0.4 Å off the site, and one N atom has moved 0.9 Å off its site, and two N have formed a bond of 1.58 Å.", "The defect's own relaxation in HSE06 gained 0.02 eV at +2, 0.01 eV at +1, 0.00 eV at 0, 0.01 eV at −1 and 0.03 eV at −2."], "on DD-RSH-CAM": ["Our DFT code then relaxed the perfect cell and five of the defect's structures in DD-RSH-CAM, on the same lattice. The perfect cell's atoms moved by up to 0.01 Å, which gained 0.04 eV, and the defect's structures were given the same moves beforehand. The valence-band top and the gap of 2.31 eV are DD-RSH-CAM's by our DFT code for the crystal's own cell, whose atoms were relaxed likewise, but on a k-mesh and with its symmetry kept. That widened the gap by 0.01 eV. DD-RSH-CAM's share of exact exchange falls from 100% at short range to 11% at long range, which is the inverse of the crystal's electronic permittivity, and is half way between at 0.3 Å. Where a band edge is made of d levels whose shell isn't full, DD-RSH-CAM's gap can be far too wide: by 1 to 3 eV in the monoxides from MnO to NiO (Liu et al., 2020, J. Phys.: Condens. Matter 32, 015502). In our tests it is 0.7 eV too wide in TiO₂, whose shell is empty, and in LiCoO₂, whose cobalt has no moment, it is 6.5 eV where HSE06 gives 4.2.", "At each structure's end our DFT code searched for a lower electronic state, with the net spin free. The atoms were held in that search, so it can miss a state that is lower only once they have moved. For the states that count it found none more than 0.03 eV lower.", "With r²SCAN, VASP also relaxed the states that are stable or nearly so in a larger supercell, of 160 atoms whose images lie 12.9 Å apart, and corrected them likewise. That changed their energies by −0.01 eV at 0 and +0.04 eV at −2. DD-RSH-CAM wasn't run in that cell, and its energies at those charges are given the same changes. Any other charge takes the change of the nearest one that was repeated.", "The defect is neutral at every Fermi level, with no level found in the gap. No positive state was found to be stable in the gap (though the crossing (+2/0) lies only 0.02 eV inside the valence band). No negative state was found to be stable in the gap (though the crossing (0/−1) lies only 0.18 eV inside the conduction band).", "Counting from the valence-band top, the study from r²SCAN's energies, in HSE06's gap of 2.3 eV, has no level in the gap.", "At a charge of 0, it has 6 N at 2.00 to 2.24 Å, where Ta had 6 N at 1.94 to 2.25 Å.", "At a charge of +2 it can rearrange, but the best such structure that was found misses being stable by 0.04 eV where it comes nearest: it has 6 N at 1.94 to 2.42 Å, where Ta had 6 N at 1.94 to 2.25 Å, and lies 0.4 Å off the site, and one N atom has moved 0.9 Å off its site, and two N have formed a bond of 1.58 Å.", "The defect's own relaxation in DD-RSH-CAM gained 0.02 eV at +2, 0.02 eV at +1, 0.00 eV at 0, 0.00 eV at −1 and 0.01 eV at −2."]}, "run_times": ["HSE06 single point, with a search for lower states, in our DFT code (80 atoms): 618 s on 8 vCPUs (AMD EPYC).", "HSE06 relaxation, with a search for lower states, in our DFT code, 6 runs (80 atoms): 414 to 2,082 s each on 8 vCPUs (AMD EPYC, Intel Xeon).", "HSE06 band edges of the host in our DFT code (16 atoms): 33 s on 16 vCPUs (AMD EPYC).", "HSE06 relaxation of the host's own cell in our DFT code (16 atoms): 104 s on 8 vCPUs (AMD EPYC).", "HSE06 band edges of the host in our DFT code (16 atoms): 78 s on 8 vCPUs (AMD EPYC).", "DD-RSH-CAM single point, with a search for lower states, in our DFT code (80 atoms): 937 s on 8 vCPUs (AMD EPYC).", "DD-RSH-CAM relaxation, with a search for lower states, in our DFT code, 6 runs (80 atoms): 778 to 2,686 s each on 8 vCPUs (AMD EPYC, Intel Xeon).", "DD-RSH-CAM band edges of the host in our DFT code (16 atoms): 43 s on 16 vCPUs (AMD EPYC).", "DD-RSH-CAM relaxation of the host's own cell in our DFT code (16 atoms): 138 s on 8 vCPUs (AMD EPYC).", "DD-RSH-CAM band edges of the host in our DFT code (16 atoms): 245 s on 8 vCPUs (Intel Xeon).", "HSE06 single point of a reference in our DFT code, 2 runs (1 to 2 atoms): 34 to 39 s each on 8 vCPUs (AMD EPYC).", "r²SCAN single point, with a search for lower states, in our DFT code, 2 runs (80 atoms): 58 to 102 s each on 8 vCPUs (AMD EPYC, Intel Xeon).", "r²SCAN single point of a reference in our DFT code, 2 runs (1 to 2 atoms): 5 to 6 s each on 8 vCPUs (AMD EPYC)."]}